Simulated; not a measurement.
{"formula": "Y5Zn2Se2", "space_group": "Cmce", "property": "electric field gradients and quadrupole couplings", "method": {"name": "r²SCAN", "program": "dft", "known_error": "In our tests on 74 crystals, none a known magnet or with a U, 83 quadrupole couplings lay typically 10% from the measured ones, but small ones can be far off, and in four salts with nearly degenerate d orbitals Fe's Mössbauer splittings were mostly 1.6 to 3 times too large."}, "notes": ["The gradients are for atoms at rest. Vzz is the tensor's principal value of largest size. A coupling is the size of eQVzz/h, for the isotope's tabulated quadrupole moment Q (Stone, IAEA, INDC(NDS)-0833, 2021). A site's number counts its element's sites in the structure's order.", "The gradients are those of the magnetic state, whose order, uneven filling of the orbitals or slight distortion can give a site a gradient or an asymmetry that the structure's symmetry forbids. Where it makes a site's atoms differ, the largest is given. An NQR line leaves out the hyperfine field of that order, which would split it."], "caution": "Some of these results are doubtful; see the notes after them.", "structure": {"cell": {"a": 14.847, "b": 7.715, "c": 7.64}, "sites": [["Y", "4a", 0, 0, 0], ["Y", "16g", 0.1357, 0.169, 0.3379], ["Zn", "8f", 0, 0.1249, 0.6215], ["Se", "8d", 0.2004, 0, 0]], "relaxed_in": "r²SCAN", "starting_structure": "a calculated one from the Alexandria database"}, "values": {"sites": {"Y1": {"Vzz_1e21_V_per_m2": 10.3, "asymmetry": 0.39}, "Y2": {"Vzz_1e21_V_per_m2": -1.88, "asymmetry": 0.33}, "Zn": {"Vzz_1e21_V_per_m2": 2.7, "asymmetry": 0.28, "Vzz_axis": "at 15° to its shortest bond (to Zn)", "isotope": "67Zn", "quadrupole_coupling_size_MHz": 7.98, "highest_NQR_line_MHz": 2.36}, "Se": {"Vzz_1e21_V_per_m2": -2.18, "asymmetry": 0.8}}}, "ground_state": {"method": "r²SCAN", "program": "dft", "energy_above_hull_meV_per_atom": 78, "magnetic_order": "ferromagnetic", "kind_of_order_is_decided_in_this_method": false}, "notes_on_the_results": {"notes": ["At Y1, Y2 and Se, a coarser mesh of k-points may change the gradient by up to a quarter, or by 0.04 × 10²¹ V/m² where it is small.", "Where the asymmetry is near 1, Vzz's sign and axis say little.", "The remaining notes are on the crystal's structure and ground state.", "The magnetic order is undecided, since the lowest states are too close to rank with confidence. DFT often gives a metal weak moments that the real one lacks, so this one's may not be real."]}, "run_times": {"this_property": ["r²SCAN single point with electric field gradients, 2 runs (18 atoms, spin-polarised): 2.0 min (200 k-points) and 2.6 min (432 k-points) on 16 vCPUs (Intel Xeon)."]}}